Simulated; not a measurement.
{"material": "amorphous Ta₉₀Si₁₀ oxide", "nominal_atomic_percent": {"O": 71.01, "Si": 2.9, "Ta": 26.09}, "how_its_cells_were_made": "The learned potential PET-MAD-S 1.6 cooled 6 melts of about 100 atoms (starting temperature 4200 to 4500 K) at 92 to 98 K/ps, with its pressure corrected to DFT's, to 45% of their starting temperature, and then to 300 K in a few ps. VASP, in r²SCAN+rVV10 without spin, then relaxed each glass's atoms and volume at 0 K. Springs kept the hot anions from pairing. So fast a quench leaves more disorder than a real glass has, and the composition may really crystallise or unmix.", "cell": "Number 1 of 6. One cell's values scatter about the glass's.", "atoms_in_the_cell": {"O": 71, "Si": 3, "Ta": 26}, "structure": {"method": "A learned potential's quench, last relaxed in r²SCAN+rVV10 by our DFT code.", "cubic_cell_side_angstrom": 11.209, "positions_angstrom": {"O": [[11.03, 10.67, 1.64], [2.34, 1.18, 2.18], [7.65, 9.97, 5.62], [11.01, 10.69, 6.72], [5.67, 5.31, 6.14], [6.88, 8.21, 8.89], [9.35, 0.7, 4.44], [9.01, 0.1, 10.75], [0.18, 5.14, 3.75], [1.97, 4.24, 6.59], [1.43, 9.29, 11.2], [3.19, 11.02, 5.35], [4.08, 3.94, 8.25], [1.02, 6.39, 8.57], [7.32, 1.29, 9.42], [9.06, 3.66, 4.4], [5.49, 11.11, 10.25], [7.19, 4.9, 1.79], [0.62, 4.33, 1.23], [8.63, 9.14, 2.87], [2.77, 0.13, 10.73], [8.78, 5.11, 11.01], [9.88, 9.09, 5.01], [3.09, 7.58, 9.79], [5.05, 0.62, 3.91], [9.56, 6.13, 2.07], [8.51, 0.7, 1.88], [2.26, 6.26, 2.07], [10.64, 4.81, 6.56], [9.85, 2.96, 10.03], [6.27, 0.11, 7.37], [4.83, 9.39, 8.3], [2.69, 6.85, 6.21], [1.54, 2.79, 8.93], [5.69, 1.49, 1.12], [5.08, 3.73, 3.31], [9.65, 8.98, 11.06], [5.1, 8.62, 11.08], [6.6, 7.68, 3.42], [5.27, 9.7, 2.5], [9.49, 3.14, 1.51], [6.93, 3.63, 8.09], [6.76, 2.25, 5.8], [8.96, 1.25, 7.11], [1.6, 1.38, 6.64], [8.66, 6.63, 4.94], [4.14, 5.97, 4.19], [1.3, 9.29, 5.15], [2.55, 3.82, 3.01], [2.55, 9.88, 2.49], [4.87, 6.78, 1.72], [11.18, 8.78, 8.95], [4.26, 8.66, 4.79], [4.01, 2.57, 5.77], [11.09, 2.24, 3.33], [7.45, 2.8, 0.12], [0.39, 6.79, 0.15], [6.39, 8.02, 6.11], [0.76, 1.71, 0.43], [8.61, 9.92, 7.99], [7.55, 7.32, 0.8], [4.65, 6.81, 7.71], [7.21, 10.01, 0.73], [3.87, 1.33, 8.33], [2.4, 10.15, 8.12], [7.13, 2.46, 3.17], [0.04, 7.02, 5.62], [0.21, 7.79, 3.13], [11.15, 0.25, 9.28], [4.56, 4.21, 0.97], [5.73, 5.88, 9.73]], "Si": [[8.92, 3.51, 0.03], [8.27, 5.92, 1.13], [0.11, 8.34, 4.65]], "Ta": [[9.16, 10.13, 1.36], [9.34, 10.91, 5.98], [4.56, 6.96, 5.71], [9.08, 2.16, 3.12], [1.15, 5.93, 6.82], [2.8, 2.71, 7.27], [5.42, 2.3, 4.55], [5.56, 4.94, 8.01], [9.84, 10.02, 9.47], [3.88, 10.98, 9.27], [6.66, 9.42, 7.47], [6.1, 3.32, 1.6], [5.03, 7.64, 9.48], [9.95, 5.2, 4.9], [3.81, 5.3, 2.46], [6.01, 8.24, 1.51], [1.66, 10.88, 1.13], [0.33, 6.13, 1.98], [0.23, 1.97, 9.9], [1.74, 10.68, 6.48], [1.24, 2.79, 2.22], [7.91, 8.29, 4.52], [1.23, 7.81, 10.06], [6.97, 0.61, 11.21], [7.24, 1.76, 7.64], [3.94, 10.19, 3.75]]}}, "density": {"method": "The volume that VASP's r²SCAN+rVV10 gave after the learned potential's quench.", "known_error": "It was 4% from the measured density (root mean square) in 45 oxide glasses and dense films.", "g_per_cm3": 6.99}, "thermal_conductivity": {"method": "Calculated by the harmonic theory of Allen and Feldman, in r²SCAN+rVV10 without spin, by our plane-wave PAW DFT code. That relaxed the cell's atoms again at its volume, to 0.003 eV/Å, and found its force constants by perturbation theory, at 500 eV and Γ. They were interpolated to 4×4×4 wavevectors, with the long-ranged forces of the Born charges. A mode's diffusivity sums its couplings to the others by the heat flux, and we gave that sum's delta function a Gaussian's standard deviation of 1.1 meV, which is four spacings of the lower half of the modes. The modes have Bose–Einstein statistics, and the structure is frozen at every temperature. Anharmonicity, the long free paths of sound waves, any electrons' heat and a film's interfaces are left out.", "known_error": "It usually reads low, and it failed its check on films. For about 55 bulk oxide glasses at room temperature, it gave a median 0.8 of the measured value, and 0.65 to 1.1 for eight in ten. About a quarter of those were measured as diffusivities, which we multiplied by our own heat capacities. For 19 oxide and nitride films the median was 0.8 too, but that range was 0.5 to 1.6, and it predicted the changes between one laboratory's films no better than assuming none. In–Zn and In–Ga–Zn oxides read 0.45 to 0.75, and no oxide of Hf or Zr could be checked. Other temperatures are nearly unchecked, and the cold values can be much lower still, as Si₃N₄'s was at 100 K.", "cautions": ["Some of these results are doubtful; see the notes after them."], "at_300_k_w_per_m_k": 0.663, "along_x_y_and_z_at_300_k_w_per_m_k": [0.669, 0.698, 0.623], "by_temperature_w_per_m_k": {"100 K": 0.361, "150 K": 0.478, "200 K": 0.559, "250 K": 0.619, "300 K": 0.663, "400 K": 0.724, "500 K": 0.76, "600 K": 0.784}, "notes_on_the_results": {"cautions": ["In this cell, some interpolated modes away from Γ are imaginary, and are left out."]}}, "dielectric_response": {"method": "Perturbation theory in r²SCAN+rVV10 by our DFT code, on a shifted 2×2×2 mesh, with the ions' part from the harmonic modes at Γ. One soft mode can dominate that part in a cell.", "known_error": "These weren't themselves checked against measurements. In 356 oxide cells both constants were a median 2% above those of a method in VASP, whose static constant erred by about 25% against measured oxides. That one was 1.6 to 1.8 times too high for five of nine films with much La or Zr, and only 0.4 to 0.6 of the four highest measured constants, those of Nb₂O₅, SrTa₂O₆, LaLuO₃ and a bismuth borate.", "electronic_dielectric_constant": 4.09, "static_dielectric_constant": 18.7, "mean_born_charges_e": {"O": -2.45, "Si": 3.83, "Ta": 6.24}}, "run_times": ["r²SCAN+rVV10 relaxation, perturbation theory with a field and Allen–Feldman sums in our DFT code (100 atoms): 734 s on 16 vCPUs (AMD EPYC)."]}